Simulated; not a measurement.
{"material": "amorphous Al₂Be₂O₅ on monolayer MoS₂", "family": "amorphous insulators on monolayer channels", "design": {"channel": "MoS2", "host": "Al", "guest": "Be", "share": 0.5, "nitrogen": 0}, "what": "one periodic stack of amorphous Al₂Be₂O₅ and monolayer MoS₂, with two interfaces", "formula": "Al32Be32Mo12H8O84S24", "method": "A stack is periodic, with one perfect trigonal prismatic sheet of 12 formula units between the two faces of a film of the insulator. The film was melted and quenched alone by the learned potential PET-MAD, with every mass set to 25 u, and four hydrogens on each face, which extra anions balance (two H₂O in an oxide). Restraints kept it within 21 Å, the anions apart, and each hydrogen on an anion near its face. That potential, with D3's dispersion, laid the sheet on the film and set the stack's height. Then r²SCAN+rVV10 relaxed its atoms for up to about eight steps at Γ, and r²SCAN at one other k-point lined up the sheet and the film's middle by the potentials at their atoms. The insulator's edges are medians over 6 cells of the glass alone, which PET-MAD quenched and r²SCAN relaxed. They are from PBE0 with 1/ε∞ of exact exchange, in one snapshot of PET-MAD's zero-point and 300 K vibrations. The sheet is cut from the 2H crystal, as r²SCAN+rVV10 relaxes that. Its edges are the free sheet's in HSE06, each moved as spin–orbit coupling moves r²SCAN's. The code is our DFT code, but for the crystal, the spin–orbit shifts and the glass's ε∞, which are VASP's.", "check_against_measurements": {"summary": "This method failed its check, against 20 barriers for holes by photoemission on MoS₂ and WS₂ of one or more layers. A change of insulator was 1.31 eV off (root mean square), where 0.5 was allowed and predicting no change gives 1.28. The values were 1.0 eV off, and the worst, one each of TiO₂ and ZnO, 2.5 eV. Three changes of channel on silica were 0.95 eV off, against 0.57. Six conduction edges by internal photoemission were from 0.4 eV too low to 1.4 eV too high. These figures are from before hydrogen was tethered to the anions in the melt. The channel's gap, which the barrier for electrons subtracts, is unchecked, as are the density, the permittivity and the bonds.", "properties": {}}, "caveats": ["The barriers rest on the dipoles of the film's faces, which the potential and the assumed amount of hydrogen set, and the standard errors leave that out. The potential feels no long-range field, and nothing keeps a film unpolarised. So a stack's barriers are for the film's middle, between faces whose own can differ by 2 eV. An insulator that is grown on a sheet may meet it quite differently, and its screening of the sheet's gap isn't included.", "A stack has a gap if r²SCAN gives it over 0.3 eV at its one k-point. The others are averaged in, and the mean is unsound if they are the majority.", "By our own rule, a cell is partly crystallised if its cations' strongest Bragg peak is over half a perfect crystal's. Glassy ones have 0.15 to 0.4 of it, and some lie between.", "The hybrid's gaps of these glasses can miss those of real films by about 2 eV either way. Silica's is 9.9 eV against a measured 8.9 (Afanas'ev and Stesmans, 2000).", "The quick quench leaves defects in some films, such as molecules of water, or silicon with under four anions."], "against_photoemission": "This very pair wasn't compared. In the check's Al₂O₃ on monolayer MoS₂, the insulator's conduction edge over the channel's valence edge is 0.31 eV above one group's measured value, and the barrier for holes is 0.61 eV below one group's measured value. In the check's Al₂O₃ on multilayer MoS₂, the barrier for holes is within 0.1 eV of the median of 2 series of measurements (whose values span 0.0 eV). In the check's Al₀.₅₇Hf₀.₄₃O₁.₇₂ on multilayer MoS₂, the barrier for holes is 0.18 eV below one group's measured value. In the check's Al₀.₇₁Hf₀.₂₉O₁.₆₅ on multilayer MoS₂, the barrier for holes is 0.25 eV below one group's measured value. This design may miss by another amount.", "this_stack": {"electron_barrier_ev": 3.118, "hole_barrier_ev": 2.457, "r2scan_gap_at_one_k_point_ev": 1.847}, "mean_of_all_stacks": {"electron_barrier_ev": 2.913, "hole_barrier_ev": 2.667, "percent_with_a_gap": 100.0}, "partly_crystallised": false, "strongest_bragg_peak_of_the_cations": 0.162, "closest_pair_across_without_hydrogen": {"atoms": "S–O", "angstrom": 2.78}, "hydrogens_on_no_anion": 0, "oxygens_with_two_or_more_hydrogens": 0, "quench_ps": 14.7, "structure_from_learned_potential": {"lattice_angstrom": [[11.0, 0.0, 0.0], [-5.5, 9.526, 0.0], [0.0, 0.0, 24.76]], "sites_fractional": [["Mo", 0.1501, 0.6686, 0.0502], ["S", 0.8168, 0.3345, 0.9874], ["S", 0.8163, 0.3347, 0.1129], ["Mo", 0.3172, 0.0016, 0.0498], ["S", 0.9838, 0.6679, 0.9876], ["S", 0.983, 0.6688, 0.1127], ["Mo", 0.1497, 0.1678, 0.05], ["S", 0.8165, 0.8354, 0.9873], ["S", 0.816, 0.8347, 0.1129], ["Mo", 0.3166, 0.5026, 0.0495], ["S", 0.9831, 0.1684, 0.9875], ["S", 0.9825, 0.1684, 0.1124], ["Mo", 0.4832, 0.8362, 0.0488], ["S", 0.149, 0.5014, 0.9871], ["S", 0.1506, 0.5022, 0.1128], ["Mo", 0.4837, 0.3341, 0.0503], ["S", 0.1503, 0.0017, 0.9872], ["S", 0.151, 0.0012, 0.1124], ["Mo", 0.6493, 0.6681, 0.0499], ["S", 0.3172, 0.3346, 0.9872], ["S", 0.3168, 0.3358, 0.1126], ["Mo", 0.8158, 0.0014, 0.05], ["S", 0.4835, 0.6686, 0.9863], ["S", 0.4822, 0.6712, 0.111], ["Mo", 0.6503, 0.1675, 0.0499], ["S", 0.3156, 0.8352, 0.9867], ["S", 0.3173, 0.8356, 0.1126], ["Mo", 0.8164, 0.5009, 0.05], ["S", 0.4841, 0.1682, 0.9872], ["S", 0.4839, 0.1676, 0.1129], ["Mo", 0.9832, 0.8349, 0.05], ["S", 0.649, 0.5001, 0.9876], ["S", 0.65, 0.5017, 0.1127], ["Mo", 0.9829, 0.3348, 0.0502], ["S", 0.6512, 0.0027, 0.9865], ["S", 0.6489, 0.0007, 0.1125], ["O", 0.8147, 0.6424, 0.8888], ["O", 0.7497, 0.1747, 0.8249], ["Be", 0.0588, 0.1856, 0.7268], ["Al", 0.8947, 0.0881, 0.4679], ["O", 0.4213, 0.2952, 0.3455], ["Al", 0.3453, 0.7331, 0.3162], ["O", 0.7989, 0.8193, 0.6947], ["O", 0.2535, 0.5819, 0.7905], ["Be", 0.8108, 0.2803, 0.4915], ["O", 0.9167, 0.5663, 0.3222], ["Be", 0.2462, 0.5108, 0.4862], ["O", 0.5413, 0.9402, 0.4947], ["Be", 0.7773, 0.4274, 0.3337], ["O", 0.799, 0.8405, 0.2617], ["Al", 0.9615, 0.8944, 0.3914], ["O", 0.3177, 0.4195, 0.4854], ["O", 0.2032, 0.6969, 0.3627], ["Be", 0.1332, 0.9924, 0.7254], ["O", 0.7661, 0.2716, 0.6389], ["O", 0.3562, 0.3249, 0.6626], ["O", 0.1318, 0.2693, 0.6047], ["Al", 0.6931, 0.6675, 0.2478], ["Al", 0.6522, 0.2875, 0.4134], ["Be", 0.001, 0.6108, 0.6677], ["Be", 0.3242, 0.4248, 0.7105], ["Al", 0.057, 0.7569, 0.471], ["Be", 0.6445, 0.2312, 0.8223], ["O", 0.3415, 0.5771, 0.6909], ["Be", 0.0924, 0.7467, 0.7724], ["O", 0.9383, 0.0333, 0.4112], ["Al", 0.2307, 0.2317, 0.4881], ["Be", 0.2147, 0.8556, 0.3812], ["O", 0.9465, 0.8318, 0.4708], ["Al", 0.4192, 0.5292, 0.2544], ["O", 0.6237, 0.9217, 0.7635], ["O", 0.0565, 0.2029, 0.5005], ["O", 0.835, 0.2036, 0.4451], ["O", 0.746, 0.6208, 0.772], ["Al", 0.5483, 0.6053, 0.5589], ["O", 0.7645, 0.2936, 0.3621], ["O", 0.0573, 0.8071, 0.3813], ["O", 0.91, 0.1162, 0.7526], ["Al", 0.6744, 0.0876, 0.641], ["Al", 0.3417, 0.1421, 0.3851], ["O", 0.3002, 0.5925, 0.266], ["O", 0.4084, 0.0458, 0.5228], ["O", 0.2854, 0.1908, 0.5522], ["O", 0.998, 0.9642, 0.599], ["Be", 0.9577, 0.513, 0.7495], ["O", 0.8548, 0.5268, 0.703], ["O", 0.5483, 0.6112, 0.2066], ["O", 0.1724, 0.3368, 0.7378], ["O", 0.9532, 0.5937, 0.4324], ["O", 0.0611, 0.5955, 0.233], ["Be", 0.346, 0.6168, 0.6313], ["O", 0.1443, 0.4968, 0.5311], ["Al", 0.0564, 0.3142, 0.5515], ["Be", 0.8716, 0.2495, 0.3808], ["Al", 0.8739, 0.7116, 0.7144], ["O", 0.3893, 0.538, 0.5929], ["Al", 0.62, 0.7119, 0.3663], ["O", 0.0878, 0.7458, 0.5436], ["O", 0.9733, 0.2374, 0.3461], ["Be", 0.8897, 0.2361, 0.7887], ["O", 0.5858, 0.3215, 0.7186], ["O", 0.7009, 0.3291, 0.4822], ["Be", 0.2215, 0.666, 0.239], ["Be", 0.2347, 0.1871, 0.2319], ["O", 0.9812, 0.6041, 0.8043], ["O", 0.6287, 0.3327, 0.2718], ["O", 0.5621, 0.6928, 0.4978], ["Al", 0.7967, 0.6029, 0.4183], ["Al", 0.0804, 0.8554, 0.6], ["Al", 0.8671, 0.4036, 0.5948], ["O", 0.2894, 0.9919, 0.3442], ["O", 0.109, 0.6448, 0.7203], ["O", 0.03, 0.526, 0.6216], ["O", 0.2478, 0.8511, 0.7999], ["O", 0.0605, 0.8316, 0.2611], ["O", 0.4857, 0.1436, 0.419], ["O", 0.7798, 0.9393, 0.5054], ["O", 0.3032, 0.7253, 0.6089], ["O", 0.2633, 0.9614, 0.6127], ["O", 0.2315, 0.1349, 0.4345], ["O", 0.4285, 0.4029, 0.7574], ["Al", 0.4003, 0.2523, 0.716], ["O", 0.0742, 0.0909, 0.2242], ["Be", 0.4416, 0.5765, 0.4532], ["Be", 0.3648, 0.885, 0.6337], ["O", 0.3243, 0.6292, 0.4473], ["Be", 0.5291, 0.9571, 0.7254], ["O", 0.6462, 0.8507, 0.4142], ["Al", 0.9758, 0.9338, 0.2678], ["O", 0.5188, 0.7778, 0.3289], ["O", 0.387, 0.8551, 0.701], ["Al", 0.7782, 0.7755, 0.5047], ["Be", 0.529, 0.4568, 0.3621], ["O", 0.7929, 0.7353, 0.378], ["Al", 0.8213, 0.875, 0.6248], ["O", 0.3193, 0.1105, 0.2481], ["Al", 0.148, 0.6331, 0.5712], ["O", 0.5054, 0.0782, 0.8066], ["Be", 0.2993, 0.7382, 0.4197], ["O", 0.2969, 0.08, 0.7427], ["O", 0.238, 0.8388, 0.4493], ["O", 0.0343, 0.8413, 0.7485], ["O", 0.8141, 0.607, 0.2326], ["O", 0.9822, 0.7404, 0.6507], ["Al", 0.7393, 0.3105, 0.7063], ["O", 0.3433, 0.3435, 0.2459], ["Be", 0.0864, 0.1171, 0.629], ["O", 0.5061, 0.5536, 0.4014], ["Be", 0.1598, 0.4135, 0.7859], ["O", 0.8846, 0.2917, 0.5465], ["Be", 0.6204, 0.8609, 0.4778], ["Al", 0.6028, 0.4491, 0.7676], ["O", 0.6723, 0.3876, 0.822], ["Be", 0.4984, 0.9863, 0.5455], ["Al", 0.4263, 0.9822, 0.4575], ["O", 0.5214, 0.9852, 0.6058], ["O", 0.884, 0.3481, 0.7487], ["Be", 0.9917, 0.117, 0.3576], ["O", 0.3055, 0.8202, 0.2629], ["O", 0.0899, 0.0863, 0.6911], ["Al", 0.7771, 0.961, 0.7235], ["Al", 0.6738, 0.4469, 0.5251], ["O", 0.0377, 0.327, 0.8249], ["Al", 0.3432, 0.3503, 0.5933], ["Al", 0.2825, 0.6776, 0.7251], ["Be", 0.3562, 0.0105, 0.782], ["Al", 0.4464, 0.2765, 0.2772], ["O", 0.4306, 0.888, 0.3966], ["Al", 0.2418, 0.9367, 0.2767], ["O", 0.0312, 0.0122, 0.3301], ["Al", 0.8182, 0.5696, 0.8287], ["Be", 0.9642, 0.6552, 0.2653], ["O", 0.7693, 0.9985, 0.6492], ["Be", 0.5511, 0.8745, 0.3793], ["Be", 0.6297, 0.0393, 0.8029], ["O", 0.5674, 0.5647, 0.3053], ["O", 0.6268, 0.1076, 0.7066], ["O", 0.7252, 0.5943, 0.4827], ["O", 0.7979, 0.4981, 0.5727], ["O", 0.6728, 0.4478, 0.3819], ["Be", 0.0238, 0.645, 0.3702], ["O", 0.724, 0.738, 0.5785], ["Be", 0.3234, 0.0727, 0.5634], ["O", 0.5242, 0.4329, 0.5579], ["H", 0.0204, 0.4969, 0.2406], ["H", 0.7656, 0.508, 0.2248], ["H", 0.65, 0.2647, 0.2568], ["H", 0.0225, 0.1186, 0.2005], ["H", 0.2085, 0.6103, 0.8171], ["H", 0.2631, 0.8343, 0.8366], ["H", 0.022, 0.3615, 0.8581], ["H", 0.8852, 0.7384, 0.8963]]}, "structure_after_r2scan": {"lattice_angstrom": [[11.0, 0.0, 0.0], [-5.5, 9.526, 0.0], [0.0, 0.0, 24.76]], "sites_fractional": [["Mo", 0.1341, 0.6625, 0.0436], ["S", 0.8009, 0.3299, 0.9798], ["S", 0.8005, 0.3294, 0.1063], ["Mo", 0.3008, 0.9958, 0.0429], ["S", 0.9689, 0.6624, 0.9808], ["S", 0.9671, 0.6627, 0.1065], ["Mo", 0.1339, 0.1621, 0.0431], ["S", 0.8002, 0.8295, 0.9807], ["S", 0.7998, 0.8281, 0.1065], ["Mo", 0.3009, 0.496, 0.0427], ["S", 0.9669, 0.1622, 0.9802], ["S", 0.9669, 0.1626, 0.1061], ["Mo", 0.4672, 0.8292, 0.0423], ["S", 0.1336, 0.496, 0.98], ["S", 0.1346, 0.4956, 0.1063], ["Mo", 0.4675, 0.3291, 0.0436], ["S", 0.1337, 0.9955, 0.9799], ["S", 0.1346, 0.9952, 0.106], ["Mo", 0.633, 0.6618, 0.0431], ["S", 0.3009, 0.3287, 0.9801], ["S", 0.3004, 0.3292, 0.1063], ["Mo", 0.8001, 0.9955, 0.0434], ["S", 0.4673, 0.6621, 0.9793], ["S", 0.4664, 0.6636, 0.1052], ["Mo", 0.6342, 0.1626, 0.0429], ["S", 0.2996, 0.8287, 0.9797], ["S", 0.3014, 0.8294, 0.1062], ["Mo", 0.8005, 0.4962, 0.0431], ["S", 0.4677, 0.163, 0.98], ["S", 0.4676, 0.1619, 0.1062], ["Mo", 0.9672, 0.8287, 0.0432], ["S", 0.6329, 0.4947, 0.9804], ["S", 0.634, 0.4961, 0.1064], ["Mo", 0.9671, 0.3293, 0.0431], ["S", 0.6348, 0.9964, 0.9797], ["S", 0.6329, 0.9952, 0.1061], ["O", 0.8098, 0.6524, 0.8882], ["O", 0.7542, 0.1749, 0.8288], ["Be", 0.0629, 0.1863, 0.7302], ["Al", 0.9044, 0.09, 0.4693], ["O", 0.4318, 0.2981, 0.3435], ["Al", 0.3454, 0.7323, 0.3161], ["O", 0.8037, 0.8197, 0.6974], ["O", 0.266, 0.5832, 0.7932], ["Be", 0.8172, 0.2804, 0.4937], ["O", 0.932, 0.5738, 0.3226], ["Be", 0.253, 0.5141, 0.4878], ["O", 0.548, 0.9432, 0.4971], ["Be", 0.8034, 0.4417, 0.3423], ["O", 0.7945, 0.8384, 0.2558], ["Al", 0.9649, 0.8955, 0.3897], ["O", 0.3257, 0.4238, 0.4872], ["O", 0.211, 0.7031, 0.365], ["Be", 0.1367, 0.9917, 0.7291], ["O", 0.7704, 0.2737, 0.6413], ["O", 0.3615, 0.3248, 0.6652], ["O", 0.1362, 0.2696, 0.6075], ["Al", 0.6885, 0.6634, 0.2455], ["Al", 0.6597, 0.2929, 0.4153], ["Be", 0.0075, 0.6111, 0.6709], ["Be", 0.328, 0.4249, 0.7131], ["Al", 0.0628, 0.7589, 0.474], ["Be", 0.648, 0.2306, 0.8256], ["O", 0.3466, 0.5773, 0.6932], ["Be", 0.0964, 0.7464, 0.7765], ["O", 0.9514, 0.0373, 0.4128], ["Al", 0.2396, 0.2363, 0.4894], ["Be", 0.2228, 0.863, 0.3832], ["O", 0.9482, 0.8286, 0.4718], ["Al", 0.415, 0.5268, 0.2537], ["O", 0.6287, 0.9226, 0.7667], ["O", 0.0647, 0.2054, 0.5026], ["O", 0.844, 0.2053, 0.4471], ["O", 0.7486, 0.6188, 0.7736], ["Al", 0.5527, 0.606, 0.5603], ["O", 0.7755, 0.2997, 0.365], ["O", 0.0654, 0.8141, 0.3808], ["O", 0.9148, 0.1166, 0.7563], ["Al", 0.6808, 0.0897, 0.6435], ["Al", 0.3518, 0.1488, 0.3852], ["O", 0.2985, 0.593, 0.266], ["O", 0.4168, 0.0506, 0.5255], ["O", 0.2919, 0.1934, 0.5539], ["O", 0.0032, 0.9649, 0.6019], ["Be", 0.9614, 0.5125, 0.7531], ["O", 0.8609, 0.5274, 0.7054], ["O", 0.542, 0.6057, 0.205], ["O", 0.1756, 0.3384, 0.7405], ["O", 0.96, 0.6001, 0.4331], ["O", 0.0615, 0.6014, 0.2274], ["Be", 0.3516, 0.6173, 0.6337], ["O", 0.1505, 0.4984, 0.5332], ["Al", 0.0627, 0.3152, 0.5539], ["Be", 0.8796, 0.251, 0.3831], ["Al", 0.8781, 0.7112, 0.7169], ["O", 0.3948, 0.5387, 0.5951], ["Al", 0.622, 0.7132, 0.3665], ["O", 0.0937, 0.7474, 0.5463], ["O", 0.98, 0.2398, 0.3474], ["Be", 0.8937, 0.2366, 0.7922], ["O", 0.5895, 0.3205, 0.7223], ["O", 0.7094, 0.3321, 0.4839], ["Be", 0.2183, 0.6656, 0.2394], ["Be", 0.2238, 0.1846, 0.2326], ["O", 0.9829, 0.6037, 0.8077], ["O", 0.613, 0.322, 0.258], ["O", 0.5677, 0.6949, 0.4993], ["Al", 0.803, 0.611, 0.4211], ["Al", 0.0864, 0.8569, 0.6031], ["Al", 0.8729, 0.4046, 0.5971], ["O", 0.2962, 0.9972, 0.3448], ["O", 0.1144, 0.6436, 0.7241], ["O", 0.0359, 0.5266, 0.6243], ["O", 0.2508, 0.8514, 0.8045], ["O", 0.0561, 0.8302, 0.2608], ["O", 0.4933, 0.1495, 0.4206], ["O", 0.7867, 0.9413, 0.506], ["O", 0.3083, 0.7261, 0.6117], ["O", 0.2695, 0.964, 0.6151], ["O", 0.2432, 0.1443, 0.4347], ["O", 0.4302, 0.4008, 0.7605], ["Al", 0.4039, 0.2513, 0.7189], ["O", 0.0651, 0.0886, 0.2215], ["Be", 0.4478, 0.5775, 0.4541], ["Be", 0.3709, 0.886, 0.6365], ["O", 0.3305, 0.6323, 0.4487], ["Be", 0.5349, 0.9588, 0.7286], ["O", 0.6505, 0.8523, 0.4148], ["Al", 0.9699, 0.931, 0.2653], ["O", 0.5183, 0.7789, 0.3306], ["O", 0.3919, 0.856, 0.7046], ["Al", 0.783, 0.7772, 0.5072], ["Be", 0.5361, 0.4602, 0.3602], ["O", 0.7963, 0.7378, 0.3779], ["Al", 0.826, 0.8757, 0.6277], ["O", 0.3049, 0.1052, 0.2482], ["Al", 0.1538, 0.6339, 0.5738], ["O", 0.51, 0.0778, 0.8094], ["Be", 0.3066, 0.7429, 0.4215], ["O", 0.3006, 0.0792, 0.7462], ["O", 0.2428, 0.8447, 0.4513], ["O", 0.0377, 0.8402, 0.7519], ["O", 0.8066, 0.5967, 0.2352], ["O", 0.9899, 0.7415, 0.6538], ["Al", 0.7442, 0.3122, 0.7088], ["O", 0.3346, 0.3407, 0.2459], ["Be", 0.0908, 0.118, 0.6322], ["O", 0.5129, 0.5541, 0.402], ["Be", 0.1663, 0.4151, 0.7893], ["O", 0.8906, 0.2921, 0.549], ["Be", 0.6261, 0.8632, 0.479], ["Al", 0.6043, 0.4476, 0.7711], ["O", 0.6752, 0.3877, 0.8258], ["Be", 0.5055, 0.9889, 0.548], ["Al", 0.4337, 0.9879, 0.46], ["O", 0.527, 0.9863, 0.6086], ["O", 0.8867, 0.3478, 0.7521], ["Be", 0.9964, 0.1183, 0.3582], ["O", 0.3, 0.8183, 0.2643], ["O", 0.0945, 0.0869, 0.6945], ["Al", 0.7823, 0.9618, 0.7266], ["Al", 0.6805, 0.4485, 0.5273], ["O", 0.0434, 0.3296, 0.8282], ["Al", 0.3495, 0.3512, 0.5959], ["Al", 0.2884, 0.6776, 0.7281], ["Be", 0.3597, 0.0102, 0.786], ["Al", 0.4396, 0.2714, 0.274], ["O", 0.4372, 0.8943, 0.3998], ["Al", 0.2362, 0.9353, 0.2784], ["O", 0.0247, 0.0093, 0.3277], ["Al", 0.82, 0.5705, 0.8309], ["Be", 0.9633, 0.6547, 0.264], ["O", 0.7758, 0.0004, 0.6522], ["Be", 0.554, 0.8768, 0.3809], ["Be", 0.6345, 0.039, 0.8066], ["O", 0.5671, 0.567, 0.3046], ["O", 0.6325, 0.1084, 0.709], ["O", 0.7279, 0.595, 0.485], ["O", 0.806, 0.5004, 0.5742], ["O", 0.6851, 0.4549, 0.3828], ["Be", 0.0353, 0.6542, 0.3711], ["O", 0.7285, 0.74, 0.5807], ["Be", 0.3301, 0.0758, 0.5661], ["O", 0.5309, 0.4342, 0.5602], ["H", 0.0136, 0.5007, 0.2244], ["H", 0.7511, 0.4942, 0.2349], ["H", 0.6349, 0.251, 0.2476], ["H", 0.0104, 0.1206, 0.202], ["H", 0.2421, 0.6201, 0.8241], ["H", 0.2599, 0.836, 0.8422], ["H", 0.0273, 0.369, 0.8602], ["H", 0.8536, 0.7528, 0.8872]]}, "definitions": "The barrier for holes is the channel's valence edge less the insulator's, and that for electrons is the insulator's conduction edge less the channel's. By our own rule, the glass's valence edge passes over one filled level for every 20 anions, which in oxides usually puts it 0.2 to 0.7 eV under the highest, and with nitrogen can put it further. Its conduction edge passes over up to as many empty levels that are spread over fewer than ten atoms.", "run_times": ["r²SCAN and HSE06 on the channel in our DFT code, 2 runs (3 to 12 atoms): 8 to 30 s each on 16 vCPUs (AMD EPYC, Intel Xeon).", "melt, quench and vibrations of the glass with PET-MAD, 6 runs (135 atoms): 2,128 to 3,064 s each on 4 vCPUs (AMD EPYC).", "r²SCAN relaxation of the glass in our DFT code, 6 runs (135 atoms): 170 to 282 s each on 16 vCPUs (AMD EPYC, Intel Xeon).", "levels of the glass in our DFT code, once with HSE06 and twice with dielectric-dependent PBE0, 6 runs (135 atoms): 142 to 281 s each on 16 vCPUs (AMD EPYC, Intel Xeon).", "melt and quench of the film with PET-MAD, 16 runs (156 atoms): 2,187 to 2,995 s each on 4 vCPUs (AMD EPYC).", "relaxation of the sheet on the film with PET-MAD and D3, 16 runs (192 atoms): 535 to 878 s each on 4 vCPUs (AMD EPYC).", "r²SCAN+rVV10 relaxation of the stack in our DFT code, 16 runs (192 atoms): 55 to 105 s each on 16 vCPUs (AMD EPYC, Intel Xeon)."]}